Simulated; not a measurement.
{"material": "P-42₁c Pd₄S(001) on P2₁3 PdGa(100)", "family": "joints between two conductors", "design": {"substrate": "PdGa", "film": "Pd4S", "fit": 1}, "method": "One abrupt interface between two stoichiometric slabs in vacuum, at 0 K, with the film strained to the substrate. Indices are on the axes of each space group's standard setting. Each crystal was relaxed beforehand in r²SCAN+rVV10 in VASP. The learned potential PET-MAD ranked its faces and endings, and with D3 chose the arrangement, and but for magnetic metals and some other magnets set the film's thinning and inner displacements and each slab's far face, which DFT holds as they are. r²SCAN+rVV10 in our DFT code (PAW, 480 eV, dipole correction) relaxed up to 6 Å on each side of the interface, and the same atoms of each slab alone, for up to three pairs of endings. The values are those of the pair with the highest work of separation less the cost of its two cuts, which is the potential's less what the bare slabs gain in DFT.", "check_against_measurements": {"summary": "The works were compared with published values for 30 pairs. The 6 pairs of solid elements, whose values rest on estimated surface energies, were 0.27 J/m² off (root mean square), but the 24 of a metal on a carbide, nitride or boride, mostly measured as liquid drops and then raised by 28% (the median by which the solid metals' calculated surface energies exceed their liquids' measured surface tensions), were 1.3 J/m² too high on average, and their differences hardly beat predicting none (1.15 against 1.26 J/m²). The work functions of 41 faces, nearly all of elements, were 0.31 eV off, and 0.11 eV too low on average. Works between other compounds, and the distance, are unchecked. About a fifth of the library was added after this comparison: most of its magnets, ordered alloys and semimetals, every crystal of over 24 atoms, and those with Pr, Nd or a noble gas.", "properties": {"work of separation": {"bar": "missed, with an error in a change of 1.18 J/m², against a bar of 0.45 and 1.44 for predicting no change", "least_change_taken_as_resolved": "1.45 J/m²"}, "contact potential": {"bar": "missed, with an error in a change of 0.41 eV, against a bar of 0.30 and 0.82 for predicting no change", "least_change_taken_as_resolved": "0.45 eV"}}}, "warnings": ["Nothing tests how far the two crystals would react in time, or whether this interface could be grown. Other faces, endings or oxygen contents can give very different values."], "substrate": {"formula": "PdGa", "space_group": "P2_13", "lattice_lengths_A": [4.889, 4.889, 4.889], "face": "(100)", "cells_in_the_ending": 1, "outer_planes_before_relaxing": "PdGa, PdGa at 1.0 Å, PdGa at 2.5 Å", "on_the_relaxed_bare_face": "each element's outermost atom lies at a depth of 0.0 Å for Ga and 0.0 Å for Pd", "bare_work_function_eV": 4.55}, "film": {"formula": "Pd4S", "space_group": "P-42_1c", "lattice_lengths_A": [5.136, 5.136, 5.599], "face": "(001)", "cells_in_the_ending": 1, "outer_planes_before_relaxing": "Pd₂, Pd₂ at 1.0 Å, S at 1.9 Å, Pd₂ at 2.8 Å", "on_the_relaxed_bare_face": "each element's outermost atom lies at a depth of 0.0 Å for Pd and 1.7 Å for S", "note": "The lattice lengths are the unstrained crystal's, and the bare levels the strained film's.", "bare_work_function_eV": 4.64}, "fit": "1 cell of Pd₄S(001) on 1 of PdGa(100), with [100] along [010], in 23.9 Å² and 45 atoms; the film is strained by −4.8% and −4.8% in the plane and +8.3% along its normal", "values": {"work_of_separation_J_per_m2": 3.56, "shortest_distance_across_A": 2.46, "contact_potential_eV": 0.09}, "standard_errors": {}, "definitions": {"work_of_separation_J_per_m2": "The energy to part the interface into two relaxed slabs, with the film still strained.", "shortest_distance_across_A": "The shortest distance between an atom of the substrate and one of the film.", "contact_potential_eV": "The film's work function less the substrate's, on the bare faces that join."}, "search": ["the learned potential PET-MAD, with D3's dispersion, relaxed 96 placings of 3 pairs of endings, and has a work of separation of 3.85 J/m² for this one", "PdGa ends, before relaxing and in one cell of its face, in PdGa, PdGa at 1.0 Å, PdGa at 2.5 Å", "Pd₄S ends, before relaxing and in one cell of its face, in Pd₂, Pd₂ at 1.0 Å, S at 1.9 Å, Pd₂ at 2.8 Å"], "other_endings": ["in the same DFT with Pd₄S ending in Pd₂, S at 0.9 Å, Pd₂ at 1.8 Å, Pd₂ at 2.8 Å, which ranks 0.49 J/m² behind: contact potential +0.52 eV and work of separation 3.02 J/m², with a bare work function of 5.07 eV for Pd₄S and Pd–Ga nearest across (its joined cell's furthest atom, of Pd, moved 0.37 Å)", "in the same DFT with Pd₄S ending in S, Pd₂ at 0.9 Å, Pd₂ at 1.9 Å, S at 2.8 Å, which ranks 1.13 J/m² behind: contact potential +0.76 eV and work of separation 2.43 J/m², with a bare work function of 5.31 eV for Pd₄S and Pd–Ga nearest across (its joined cell's furthest atom, of Pd, moved 1.56 Å; less sure, for a rearranged joined cell and the start of a reaction or of mixing)"], "bonding": "shortest distance across 2.46 Å (Pd–Ga, the film's atom first); contacts within 1.17 times their covalent radii and 0.7 Å of both atoms' shortest: Pd–Ga 25.1 per nm² at 2.46–2.99 Å, Pd–Pd 25.1 per nm² at 2.71–3.14 Å", "structure": {"cell_A": [[4.889, 0.0, 0.0], [0.0, 4.889, 0.0], [0.0, 0.0, 40.32]], "symbols": "Pd Ga Ga Pd Pd Ga Ga Pd Pd Ga Ga Pd Pd Ga Ga Pd Pd Ga Ga Pd S Pd Pd Pd Pd S Pd Pd Pd Pd S Pd Pd Pd Pd S Pd Pd Pd Pd S Pd Pd Pd Pd", "substrate_atoms": 20, "positions_from_the_learned_potential_A": [[0.78, 4.26, 7.23], [1.67, 1.85, 7.17], [3.24, 4.17, 7.86], [4.15, 1.75, 8.07], [1.73, 0.76, 9.57], [0.75, 3.23, 9.56], [4.11, 0.78, 10.44], [3.15, 3.18, 10.51], [0.7, 4.19, 11.91], [1.68, 1.68, 11.99], [3.19, 4.13, 12.89], [4.17, 1.74, 12.92], [1.71, 0.73, 14.36], [0.77, 3.21, 14.39], [4.09, 0.72, 15.26], [3.17, 3.16, 15.36], [0.75, 4.2, 16.72], [1.57, 1.78, 16.88], [3.3, 3.96, 17.97], [4.03, 1.53, 17.62], [1.08, 1.89, 33.15], [4.21, 0.72, 32.37], [2.85, 3.07, 32.37], [0.35, 3.18, 31.3], [1.82, 0.6, 31.3], [3.53, 4.35, 30.28], [2.36, 2.62, 29.39], [4.72, 1.18, 29.38], [2.27, 0.18, 28.22], [4.82, 3.62, 28.21], [1.1, 1.9, 27.3], [4.28, 0.73, 26.37], [2.81, 3.06, 26.38], [0.37, 3.18, 25.19], [1.83, 0.61, 25.19], [3.55, 4.35, 24.26], [2.38, 2.64, 23.35], [4.71, 1.18, 23.35], [2.27, 0.2, 22.14], [4.84, 3.63, 22.23], [1.08, 1.92, 21.22], [4.28, 0.65, 20.32], [2.93, 3.05, 20.36], [0.51, 3.19, 19.26], [1.81, 0.69, 19.09]], "relaxed_positions_A": [[0.78, 4.26, 7.23], [1.67, 1.85, 7.17], [3.24, 4.17, 7.86], [4.15, 1.75, 8.07], [1.73, 0.76, 9.57], [0.75, 3.23, 9.56], [4.11, 0.78, 10.44], [3.15, 3.18, 10.51], [0.7, 4.19, 11.91], [1.68, 1.68, 11.99], [3.2, 4.14, 12.89], [4.18, 1.76, 12.93], [1.73, 0.73, 14.36], [0.77, 3.22, 14.4], [4.11, 0.74, 15.27], [3.15, 3.16, 15.4], [0.74, 4.22, 16.74], [1.55, 1.79, 16.92], [3.28, 3.93, 18.03], [4.02, 1.5, 17.65], [1.11, 1.89, 33.22], [4.23, 0.72, 32.44], [2.87, 3.07, 32.45], [0.37, 3.19, 31.37], [1.84, 0.6, 31.37], [3.56, 4.35, 30.35], [2.39, 2.62, 29.47], [4.74, 1.18, 29.46], [2.29, 0.18, 28.29], [4.85, 3.62, 28.29], [1.12, 1.9, 27.37], [4.3, 0.73, 26.45], [2.83, 3.06, 26.45], [0.39, 3.18, 25.27], [1.86, 0.61, 25.26], [3.57, 4.34, 24.31], [2.4, 2.63, 23.43], [4.74, 1.18, 23.42], [2.28, 0.19, 22.22], [4.87, 3.62, 22.28], [1.07, 1.89, 21.24], [4.26, 0.64, 20.36], [2.93, 3.04, 20.44], [0.52, 3.17, 19.27], [1.78, 0.67, 19.11]], "largest_force_eV_per_A": 0.017}, "run_times": ["structure search with the learned potential PET-MAD and D3 (45 atoms): 233 s on 16 vCPUs (AMD EPYC).", "r²SCAN+rVV10 relaxation of a slab in our DFT code, 7 runs (20 to 45 atoms): 40 to 225 s each on 16 vCPUs (AMD EPYC).", "r²SCAN+rVV10 single point of a slab in our DFT code, 7 runs (20 to 45 atoms): 27 to 138 s each on 16 vCPUs (AMD EPYC)."]}